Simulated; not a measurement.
{"formula": "V12Sn3As", "space_group": "Pmmm", "property": "electric field gradients and quadrupole couplings", "method": {"name": "r²SCAN", "program": "dft", "known_error": "In our tests on 74 crystals, none a known magnet or with a U, 83 quadrupole couplings lay typically 10% from the measured ones, but small ones can be far off, and in four salts with nearly degenerate d orbitals Fe's Mössbauer splittings were mostly 1.6 to 3 times too large."}, "notes": ["The gradients are for atoms at rest. Vzz is the tensor's principal value of largest size. A coupling is the size of eQVzz/h, for the isotope's tabulated quadrupole moment Q (Stone, IAEA, INDC(NDS)-0833, 2021). A site's number counts its element's sites in the structure's order.", "Spin–orbit coupling is left out, which can move the gradients at and beside Sn. In our tests it moved some heavy elements' by next to nothing, and Bi's in Bi₂Se₃ by over half.", "The gradients are those of the magnetic state, whose order, uneven filling of the orbitals or slight distortion can give a site a gradient or an asymmetry that the structure's symmetry forbids. Where it makes a site's atoms differ, the largest is given. An NQR line leaves out the hyperfine field of that order, which would split it.", "The remaining notes are on the crystal's structure and ground state.", "r²SCAN can give a metal moments that are too large, or that the real one lacks, and can choose the wrong order."], "caution": "Some of these results are doubtful; see the notes after them.", "values": {"sites": {"V1": {"Vzz_1e21_V_per_m2": 0.96, "asymmetry": 0.6, "isotope": "51V", "quadrupole_coupling_size_MHz": 1.2, "highest_NQR_line_MHz": 0.248}, "V2": {"Vzz_1e21_V_per_m2": 2.16, "asymmetry": 0.18, "isotope": "51V", "quadrupole_coupling_size_MHz": 2.71, "highest_NQR_line_MHz": 0.58}, "V3": {"Vzz_1e21_V_per_m2": -1.28, "asymmetry": 0.25, "isotope": "51V", "quadrupole_coupling_size_MHz": 1.61, "highest_NQR_line_MHz": 0.342}, "V4": {"Vzz_1e21_V_per_m2": 1.15, "asymmetry": 0.44, "isotope": "51V", "quadrupole_coupling_size_MHz": 1.44, "highest_NQR_line_MHz": 0.303}, "V5": {"Vzz_1e21_V_per_m2": -1.52, "asymmetry": 0.93, "isotope": "51V", "quadrupole_coupling_size_MHz": 1.91, "highest_NQR_line_MHz": 0.372}, "Sn1": {"Vzz_1e21_V_per_m2": 4.74, "asymmetry": 0.26}, "Sn2": {"Vzz_1e21_V_per_m2": -0.51, "asymmetry": 0.27}, "As": {"Vzz_1e21_V_per_m2": -3.71, "asymmetry": 0.25, "Vzz_axis": "along c", "isotope": "75As", "quadrupole_coupling_size_MHz": 27.9, "highest_NQR_line_MHz": 14.1}}}, "structure": {"cell": {"a": 4.895, "b": 4.897, "c": 9.804}, "sites": [["V", "2i", 0.2492, 0, 0], ["V", "2j", 0.2637, 0, 0.5], ["V", "2r", 0, 0.5, 0.1265], ["V", "2r", 0, 0.5, 0.3819], ["V", "4v", 0.5, 0.2572, 0.262], ["Sn", "1f", 0.5, 0.5, 0], ["Sn", "2q", 0, 0, 0.2525], ["As", "1h", 0.5, 0.5, 0.5]], "relaxed_in": "r²SCAN", "starting_structure": "a calculated one, made by putting other elements into a structure from the Materials Project or the Crystallography Open Database and relaxing it with the learned potential PET-OMat"}, "ground_state": {"method": "r²SCAN", "program": "dft", "energy_above_hull_meV_per_atom": 36, "magnetic_order": "antiferromagnetic"}, "notes_on_the_results": {"notes": ["By Löwdin's projections, As's p orbital along the axis of Vzz holds 1.31 electrons, and the two across it 1.29 each on average. These counts move charge from anions to cations, so they compare only between sites with like neighbours, and to about 0.03 electron. In our tests an imbalance of under 0.2 electron followed the gradient poorly.", "At V1, V2, V3, V4, V5, Sn1 and Sn2, a coarser mesh of k-points may change the gradient by up to a quarter, or by 0.04 × 10²¹ V/m² where it is small.", "Where the asymmetry is near 1, Vzz's sign and axis say little."]}, "run_times": {"this_property": ["r²SCAN single point with electric field gradients, 2 runs (32 atoms, spin-polarised): 2.3 min (108 k-points) and 4.8 min (224 k-points) on 16 vCPUs (AMD EPYC).", "r²SCAN single point (32 atoms, 192 k-points, spin-polarised): 4.3 min on 16 vCPUs (AMD EPYC).", "Together these used 3.0 vCPU-hours."]}}